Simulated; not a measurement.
{"formula": "CaYbC2Br", "space_group": "P-1", "property": "orbital make-up of the electronic states", "method": {"name": "r²SCAN, with Löwdin's projections of the states", "program": "our DFT code", "known_error": "In our tests on 61 crystals, our DFT code and VASP agreed within 0.05 eV on a centre and 1 point on a share nine times in ten, but another choice of orbitals often changes a share by 10 to 60% of itself, and typically moves a centre by 0.1 eV, or by 0.3 for an early metal's d and 0.7 for a metal's p."}, "notes": ["Our DFT code projects the states on free atoms' orbitals, made orthogonal by Löwdin's method, and our own script averages over energy, so counts and shares are approximate.", "A shell's centre is the mean energy of the middle 80% of its filled states, over all its element's atoms, and its marks are the means around their 10% and 90% points. Its count includes its share of the bonds, so a formally empty shell has one too.", "Energies are from the Fermi level, and states are counted down to −12 eV, or −17 for Yb 5d, C 2p and Br 4p. A shell may have gaps between its marks, so its centre is a mean and needn't be a level. Weight in a distant band can pull a mark far out, and the centre too.", "Densities of states are of both spins, and are converged to about 5%, except beside narrow peaks and in dips. Those at the Fermi level are averaged over about 0.1 eV, so beside a steep edge they take in its tail.", "The rest of the states lies in shells that aren't named, such as most elements' outer s, or in no orbital, as between the atoms. Most metals' empty p shells aren't projected on, so their neighbours' counts and shares take in part of that weight.", "The empty d shell of Ca is projected on for the shares, and not for the counts.", "The d shells of Ca and Yb are wide enough to take in part of the neighbours' states, so their weight in the filled states and at the Fermi level can be too high.", "These states are calculated without spin–orbit coupling, which would split Br 4p and Yb 4f.", "The remaining notes are on the crystal's structure and ground state.", "r²SCAN binds trivalent Yb too weakly, by about 0.6 eV for each Yb atom beyond its usual error, and divalent YbCl₂ by 0.4, in our tests against measurement. It also puts Yb's filled 4f levels too high, which narrows the gap of a compound of divalent Yb or closes it."], "values": {"filled_shells": {"Yb 5d": {"electrons_per_atom": 1.6, "centre_eV": null, "lower_mark_eV": null, "upper_mark_eV": -0.3}, "Yb 4f": {"electrons_per_atom": 13.7, "centre_eV": -0.61, "lower_mark_eV": -0.7, "upper_mark_eV": -0.5}, "C 2p": {"electrons_per_atom": 3.2, "centre_eV": -4.94, "lower_mark_eV": null, "upper_mark_eV": -2.4}, "Br 4p": {"electrons_per_atom": 5.5, "centre_eV": -6.0, "lower_mark_eV": -6.9, "upper_mark_eV": -5.1}}, "states_at_the_fermi_level_per_eV_per_atom": 0.47, "mean_states_per_eV_per_atom_in_ranges_from_the_fermi_level": {"−1.5 to 0 eV": 2.0, "−0.3 to 0 eV": 0.41, "0 to 0.3 eV": 0.44, "0 to 1.5 eV": 0.34}, "shares_at_the_fermi_level_percent": {"C 2p": 27, "Yb 5d": 24, "Yb 4f": 23, "Ca 3d": 21, "Br 4p": 2, "the rest": 3}, "states_at_the_fermi_level_per_eV_per_atom_of_its_element": {"Ca 3d": 0.49, "Yb 5d": 0.57, "Yb 4f": 0.53, "C 2p": 0.31, "Br 4p": 0.039}}, "structure": {"cell": {"a": 4.094, "b": 6.807, "c": 7.451, "alpha": 77.08, "beta": 75.03, "gamma": 89.06}, "sites": [["Ca", "2i", 0.1652, 0.3601, 0.2895], ["Yb", "2i", 0.4893, 0.145, 0.6802], ["C", "2i", 0.0982, 0.0327, 0.545], ["C", "2i", 0.3662, 0.5228, 0.5583], ["Br", "2i", 0.2492, 0.7603, 0.9989]], "relaxed_in": "r²SCAN", "starting_structure": "a calculated one from the Open Quantum Materials Database"}, "ground_state": {"method": "r²SCAN", "program": "our DFT code", "energy_above_hull_meV_per_atom": 46, "magnetic_order": "none"}, "notes_on_the_results": {"notes": ["Part of Yb 5d lies far down, among the s bands, which pull its lower mark down to −10.9 eV, and can pull its centre too, which comes out at −4.38 eV, so neither is given as a value.", "Part of C 2p lies far down, among the s bands, which pull its lower mark down to −9.8 eV, so that isn't given as a value.", "Within 1.5 eV of the Fermi level the density of states, per eV and atom and averaged over about 0.1 eV, is highest (10.80) at −0.60 eV. It stays above half of that from −0.72 to −0.48 eV. Within 1.5 eV of the Fermi level it is lowest (0.013) at the lower end of that range.", "The remaining notes are on the crystal's structure and ground state.", "Spin–orbit coupling takes the ground state's density of states at the Fermi level from 0.47 to 0.56 per eV per atom."]}, "run_times": {"this_property": ["Our DFT code, r²SCAN single point with density of states, 2 runs (10 atoms, 270 k-points, 1,700-point k-mesh for the density of states): 97 s to 1.7 min each on 16 vCPUs (Intel Xeon).", "Of these, the runs added for the analysis of the shells (methods run: r²SCAN) used 26 vCPU-minutes.", "Of these, the runs added for the analysis of the Fermi level (methods run: r²SCAN) used 27 vCPU-minutes.", "A calculation may also rest on runs that weren't added for it."]}}